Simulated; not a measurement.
{"formula": "CaWO4", "space_group": "I4_1/a", "property": "sound speeds, the Debye temperature, and rough estimates of the thermal conductivity", "method": {"name": "Christoffel's equation for sound, starting from the crystal as relaxed in revTPSS", "program": "VASP 6.6.1", "run_in": "revTPSS", "by_quantity": ["Debye temperature, longitudinal speed of sound, transverse speed of sound: revTPSS, from the elastic constants"], "in_general": "The elastic constants, from strained cells in the ground state's own method, give the speeds and the Debye temperature. Cahill's model gives the conductivity of a glass, and Slack's formula a rough one for the crystal, with no scattering calculated and the anharmonicity guessed from Poisson's ratio. In our test on 51 measured crystals, with r²SCAN's elastic constants, Slack's was typically off by a factor of 2.6, either way. The ground state's own program gives the stresses. Our own scripts fit the elastic constants to them, and apply the published formulas."}, "structure": {"origin_choice": 2, "cell": {"a": 5.257, "c": 11.341}, "sites": [["Ca", "4a", 0, 0.25, 0.125], ["W", "4b", 0, 0.25, 0.625], ["O", "16f", 0.1543, 0.0082, 0.7117]], "relaxed_in": "revTPSS", "starting_structure": "a measured one from the Crystallography Open Database"}, "values": {"longitudinal_sound_speed_of_a_polycrystal_in_km/s": 4.45, "shear_sound_speed_of_a_polycrystal_in_km/s": 2.31, "Debye_mean_of_the_sound_speeds_in_km/s": 2.55, "highest_sound_speed_in_any_direction_in_km/s": 5.1, "lowest_sound_speed_in_any_direction_in_km/s": 1.6, "acoustic_impedance_of_a_polycrystal_in_MRayl": 27.2, "Debye_temperature_from_the_elastic_constants_in_K": 323, "least_lattice_thermal_conductivity_at_300_K_by_Cahill's_model_in_W/(m_K)": 0.83, "lattice_thermal_conductivity_at_300_K_by_Slack's_formula_in_W/(m_K)": 2.1}, "notes_on_the_results": {"notes": ["Sound, from the elastic constants by VASP's revTPSS: in a polycrystal 4.45 km/s lengthwise and 2.31 in shear, from a bulk modulus of 77.7 GPa, a shear modulus of 32.6 GPa and a density of 6.10 g/cm³. Its acoustic impedance is 27.2 MRayl.", "The three waves' speeds in km/s are 4.84, 2.26 and 2.21 along a; 4.53, 2.21 and 2.21 along c. Over all directions they range from 1.60 to 5.10.", "Debye temperature: 323 K, from a mean speed of 2.55 km/s, which is over the single crystal's directions and weights the slowest waves most.", "Cahill's model gives 0.83 W/(m K) at 300 K for the conductivity that its lattice would have as a glass, which is roughly the least that it could have.", "Slack's formula gives 2.1 W/(m K) at 300 K, for 12 atoms in the primitive cell and a Grüneisen parameter of 1.88, which is only guessed from Poisson's ratio, 0.32. No scattering of phonons was calculated."]}, "run_times": {"this_calculation": ["The learned potential PET-OMat, finite-difference Hessian to precondition DFT's relaxation, 5 runs (12 atoms): 8 to 12 s each on 4 vCPUs (Intel Xeon), summing to 50 s.", "VASP, revTPSS relaxation in a fixed cell for the elastic constants, 5 runs (12 atoms, 128 k-points): from 1.7 min (3 steps) to 7.5 min (5 steps) on 16 vCPUs, summing to 24 min.", "Together these used 6.5 vCPU-hours."]}}